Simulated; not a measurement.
{"material": "amorphous Ta₇₀Si₃₀ oxide", "nominal_atomic_percent": {"O": 70.15, "Si": 8.96, "Ta": 20.9}, "how_its_cells_were_made": "The learned potential PET-MAD-S 1.6 cooled 6 melts of about 100 atoms (starting temperature 4300 to 4500 K) at 95 to 99 K/ps, with its pressure corrected to DFT's, to 45% of their starting temperature, and then to 300 K in a few ps. VASP, in r²SCAN+rVV10 without spin, then relaxed each glass's atoms and volume at 0 K. Springs kept the hot anions from pairing. So fast a quench leaves more disorder than a real glass has, and the composition may really crystallise or unmix.", "cells": 6, "density": {"method": "The volume that VASP's r²SCAN+rVV10 gave after the learned potential's quench.", "known_error": "It was 4% from the measured density (root mean square) in 45 oxide glasses and dense films.", "g_per_cm3": 6.04}, "thermal_conductivity": {"method": "Calculated by the harmonic theory of Allen and Feldman, in r²SCAN+rVV10 without spin, by our plane-wave PAW DFT code. That relaxed each cell's atoms again at its volume, to 0.003 eV/Å, and found its force constants by perturbation theory, at 500 eV and Γ. They were interpolated to 4×4×4 wavevectors, with the long-ranged forces of the Born charges. A mode's diffusivity sums its couplings to the others by the heat flux, and we gave that sum's delta function a Gaussian's standard deviation of 1.1 to 1.3 meV, which is four spacings of the lower half of the modes. The modes have Bose–Einstein statistics, and the structure is frozen at every temperature. Anharmonicity, the long free paths of sound waves, any electrons' heat and a film's interfaces are left out.", "known_error": "It usually reads low, and it failed its check on films. For about 55 bulk oxide glasses at room temperature, it gave a median 0.8 of the measured value, and 0.65 to 1.1 for eight in ten. About a quarter of those were measured as diffusivities, which we multiplied by our own heat capacities. For 19 oxide and nitride films the median was 0.8 too, but that range was 0.5 to 1.6, and it predicted the changes between one laboratory's films no better than assuming none. In–Zn and In–Ga–Zn oxides read 0.45 to 0.75, and no oxide of Hf or Zr could be checked. Other temperatures are nearly unchecked, and the cold values can be much lower still, as Si₃N₄'s was at 100 K.", "numerical_tests": "In tests on three to fourteen oxide cells each, other k-points, a higher cutoff or HSE06 moved the value at 300 K by under 2%. Twice the atoms moved Al₂O₃'s by 2%, and SiO₂'s by −1 ± 8%. VASP's force constants, with our own sum, agreed within 3% in two cells.", "cautions": ["Some of these results are doubtful; see the notes after them."], "at_300_k_w_per_m_k": 0.646, "its_standard_error_over_the_cells": 0.02, "by_cell_at_300_k_w_per_m_k": {"1": 0.686, "2": 0.597, "3": 0.709, "4": 0.67, "5": 0.624, "6": 0.592}, "thermal_diffusivity_at_300_k_mm2_per_s": 0.318, "by_temperature_w_per_m_k": {"100 K": 0.345, "150 K": 0.458, "200 K": 0.539, "250 K": 0.6, "300 K": 0.646, "400 K": 0.712, "500 K": 0.752, "600 K": 0.778}, "notes_on_the_results": {"cautions": ["In cell 5, some interpolated modes away from Γ are imaginary, and are left out.", "In cell 4, halving or doubling the Gaussian changes the value at 100 K by 13%."]}}, "minimum_thermal_conductivity": {"method": "Cahill and Pohl's formula, for comparison, with the speeds of sound from Voigt's averages of VASP's r²SCAN+rVV10 elastic constants. For those a learned potential proposed how the ions follow a strain.", "known_error": "For about 75 oxides and nitrides, the value at 300 K was a median 1.0 times the measured one, and 0.7 to 1.6 for eight in ten. Such cells' Young's moduli average about a fifth under the measured ones, so the speeds are probably a tenth low.", "longitudinal_and_transverse_speeds_km_per_s": [4.3, 2.45], "at_300_k_w_per_m_k": 0.81, "at_high_temperature_w_per_m_k": 0.87}, "thermodynamics": {"method": "Our harmonic sums over the same r²SCAN+rVV10 modes of our DFT code, at constant volume.", "known_error": "They weren't checked against measurements. They leave out anharmonicity, expansion, the glass transition and the configurational entropy.", "heat_capacity_j_per_g_k": {"100 K": 0.141, "150 K": 0.209, "200 K": 0.262, "250 K": 0.304, "300 K": 0.337, "400 K": 0.383, "500 K": 0.412, "600 K": 0.43}, "vibrational_entropy_at_300_k_j_per_k_and_mole_of_atoms": 18.6, "zero_point_energy_mev_per_atom": 80.8}, "vibrations": {"method": "Our sums over the same harmonic r²SCAN+rVV10 modes and Allen–Feldman diffusivities of our DFT code, with the cells pooled. A participation ratio is 1 where all atoms share a mode's energy equally.", "known_error": "They weren't checked against measurements. In four cells of various glasses, VASP's wavenumbers agreed within about 5 cm⁻¹ (root mean square). So small a cell describes the lowest band poorly, and overstates a localised mode's participation ratio.", "columns": ["per cent of the modes", "their mean diffusivity in mm²/s", "per cent of the conductivity at 300 K", "their mean participation ratio at Γ", "per cent of the infrared intensity at Γ, by the Born charges of every cell"], "by_wavenumber_per_cm": {"0 to 100": [9.6, 0.567, 24.5, 0.25, 0.5], "100 to 200": [16.1, 0.37, 25.7, 0.36, 3.1], "200 to 300": [15.2, 0.304, 18.6, 0.39, 8.4], "300 to 400": [14.0, 0.269, 13.6, 0.37, 10.6], "400 to 500": [10.3, 0.168, 5.5, 0.26, 8.1], "500 to 600": [7.6, 0.135, 2.7, 0.17, 11.1], "600 to 700": [7.4, 0.198, 3.1, 0.18, 19.0], "700 to 800": [4.7, 0.303, 2.4, 0.2, 11.7], "800 to 900": [4.1, 0.33, 1.8, 0.2, 10.0], "900 to 1000": [4.8, 0.252, 1.2, 0.16, 9.1], "1000 to 1100": [4.5, 0.22, 0.8, 0.13, 5.8], "1100 to 1200": [1.5, 0.136, 0.1, 0.07, 2.4], "1200 to 1300": [0.1, 0.045, 0.0, 0.02, 0.2]}}, "dielectric_response": {"method": "Perturbation theory in r²SCAN+rVV10 by our DFT code, on a shifted 2×2×2 mesh, with the ions' part from the harmonic modes at Γ. One soft mode can dominate that part in a cell, so these are medians over every cell.", "known_error": "These weren't themselves checked against measurements. In 356 oxide cells both constants were a median 2% above those of a method in VASP, whose static constant erred by about 25% against measured oxides. That one was 1.6 to 1.8 times too high for five of nine films with much La or Zr, and only 0.4 to 0.6 of the four highest measured constants, those of Nb₂O₅, SrTa₂O₆, LaLuO₃ and a bismuth borate.", "electronic_dielectric_constant": 3.61, "static_dielectric_constant": 13.6, "mean_born_charges_e": {"O": -2.28, "Si": 3.92, "Ta": 5.99}}, "run_times": ["r²SCAN+rVV10 relaxation, perturbation theory with a field and Allen–Feldman sums in our DFT code, 6 runs (97 to 104 atoms): 475 to 604 s each on 16 vCPUs (AMD EPYC)."]}